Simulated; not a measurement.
{"formula": "CaNiSn3", "space_group": "Cmmm", "property": "relaxed structure and formation energy", "method": {"name": "r²SCAN", "program": "dft", "known_error": "On alloys and other crystals with few anions or none in our tests, it missed measured formation enthalpies by 0.05 eV per atom and volumes by 1.5% on average. Its competing phases and elements may have used any of our builds. Put on one zero, their energies agreed within 0.13 meV per atom in nine of ten, but about one magnetic run in fifty ended in another state."}, "notes": ["A learned potential took the relaxation's first steps, and DFT finished it. No distortion of lower symmetry was looked for, except any that an order of spins or orbitals brings, so the crystal may be unstable against one.", "The values with spin–orbit coupling rest on a further run, with no atom moved. All the others leave it out.", "The hull is built from a list of measured and predicted phases of these elements, in the same method. Most of those were relaxed by a learned potential and then loosely by DFT, which in a few left the potential's cell as it was.", "In our tests the cohesive energies of 22 transition metals missed by 0.4 eV per atom on average, and a compound carries its elements' errors in proportion.", "The states at the Fermi level are averaged over about 0.1 eV.", "A label such as Sn1 counts that element's sites, in the structure's order.", "The formation energy is relative to fcc Ca, ferromagnetic fcc Ni and grey Sn.", "r²SCAN puts grey tin, the reference for Sn, about 0.1 eV per atom too far below white tin, the metal (against the real difference in Mehl et al., arXiv:2010.07168). So a metal's formation energy can be about 0.1 eV too high for each Sn atom, as our fit to measured intermetallics also finds, with a wide scatter. That changes its energy above the hull only where elemental Sn is a competing phase."], "caution": "Some of these results are doubtful; see the notes after them.", "values": {"formation_energy_eV_per_atom": -0.415, "energy_above_hull_meV_per_atom": 0, "cohesive_energy_eV_per_atom": 3.72, "band_gap_eV": 0.0, "states_at_fermi_level_per_eV_per_atom": 0.32, "unenhanced_sommerfeld_coefficient_mJ_per_K2_per_mol_of_atoms": 0.75, "density_g_per_cm3": 6.31, "volume_Å3_per_atom": 23.95, "magnetic_order": "none", "formation_energy_with_spin_orbit_eV_per_atom": -0.414, "band_gap_with_spin_orbit_eV": 0.0, "states_at_fermi_level_with_spin_orbit_per_eV_per_atom": 0.32, "dimensions_of_bonding": 3, "is_polar": false, "nearest_neighbours_Å": {"Ni–Sn": 2.47, "Ca–Sn": 3.34}, "neighbours": {"Ca": "10 Sn (4 at 3.34, 4 at 3.43 and 2 at 3.61 Å) and 4 Ni at 3.45 Å", "Ni": "5 Sn (1 at 2.47, 2 at 2.54 and 2 at 2.55 Å) and 4 Ca at 3.45 Å", "Sn1": "2 Ni at 2.55 Å (123° apart), 5 Sn (1 at 2.87 and 4 at 3.16 Å) and 2 Ca at 3.43 Å", "Sn2": "2 Ni at 2.54 Å (123° apart), 5 Sn (1 at 2.89 and 4 at 3.16 Å) and 2 Ca at 3.43 Å", "Sn3": "1 Ni at 2.47 Å, 2 Sn at 2.83 Å and 6 Ca (4 at 3.34 and 2 at 3.61 Å)"}, "lowest_mixture_of_other_formulas": [{"formula": "CaSn2", "space_group": "R-3m", "share_of_atoms": 0.6, "formation_energy_eV_per_atom": -0.548, "structure_is_by_analogy": true}, {"formula": "NiSn", "space_group": "P6_3/mmc", "share_of_atoms": 0.4, "formation_energy_eV_per_atom": -0.21}], "energy_above_that_mixture_meV_per_atom": -2}, "structure": {"cell": {"a": 4.463, "b": 23.967, "c": 4.479}, "sites": [["Ca", "4i", 0, 0.1684, 0], ["Ni", "4j", 0, 0.3896, 0.5], ["Sn", "4i", 0, 0.4401, 0], ["Sn", "4j", 0, 0.0602, 0.5], ["Sn", "4j", 0, 0.2864, 0.5]], "relaxed_in": "r²SCAN", "before_relaxation": {"source": "a calculated one from the Alexandria database", "space_group": "Cmmm", "cell": {"a": 4.54, "b": 24.087, "c": 4.514}, "sites": [["Ca", "4i", 0, 0.1685, 0], ["Ni", "4j", 0, 0.3896, 0.5], ["Sn", "4i", 0, 0.44, 0], ["Sn", "4j", 0, 0.0606, 0.5], ["Sn", "4j", 0, 0.2863, 0.5]]}}, "notes_on_the_results": {"notes": ["Learned potentials relaxed some other structures of this formula and put them higher, and DFT didn't calculate them, so one may still be lower. The nearest is in space group I4mm, and is estimated to lie about 45 meV per atom higher.", "The relaxed crystal is itself among the listed phases, one from Alexandria.", "No lower state came from starting with parallel or opposed spins."]}, "run_times": {"relaxation_and_ground_state": ["The learned potential PET-OMat, first guess at the structure, which DFT may not use (10 atoms): 9 s on 4 vCPUs (Intel Xeon).", "r²SCAN single point, 8 runs (10 atoms): from 11 s (48 k-points, spin-polarised) to 34 s (160 k-points, spin-polarised, light settings) on 4 vCPUs (AMD EPYC), summing to 2.9 min.", "r²SCAN single point, 5 runs (20 atoms, spin-polarised, light settings): from 17 s (80 k-points) to 26 s (120 k-points) on 16 vCPUs (AMD EPYC), summing to 1.8 min.", "r²SCAN relaxation, 2 runs (10 atoms): 11 s (144 k-points, 5 steps) and 19 s (432 k-points, 4 steps) on 16 vCPUs (AMD EPYC).", "r²SCAN single point with band energies (10 atoms, 243 k-points, bands at 177 k-points): 15 s on 16 vCPUs (AMD EPYC).", "r²SCAN single point with density of states (10 atoms, 100 k-points, 800-point k-mesh for the density of states): 22 s on 16 vCPUs (AMD EPYC).", "r²SCAN+SOC single point with density of states (10 atoms, 100 k-points, 800-point k-mesh for the density of states): 54 s on 16 vCPUs (AMD EPYC).", "Together these used 74 vCPU-minutes."]}}